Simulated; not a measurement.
{"formula": "ZnFeP2O7", "space_group": "P-1", "property": "lattice thermal conductivity", "of": {"temperature_K": 300}, "method": {"name": "the phonons' Boltzmann equation with three-phonon, four-phonon and isotope scattering but none by spins, and wave-like tunnelling between branches, on forces from r²SCAN+U", "program": "The DFT code, phono3py 4.13 and FourPhonon 1.3, with our own scripts for the force constants", "known_error": "In our test of r²SCAN near 300 K on 44 crystals that are bonded in three dimensions, it lay typically 13% above single crystals' measured values and 50% above polycrystals', and one in ten was off by a factor of 2. None of those was a metal or a magnet, or held hydrogen."}, "notes": ["The crystal is taken as perfectly ordered, and any mixing of its elements on one kind of site, as in a solid solution, would usually lower the conductivity, and greatly if their masses differ widely.", "The conductivity is a mean over directions, for the perfect lattice as it is at 0 K, whether or not that survives to this temperature.", "The force constants were fitted to the forces in 70 randomly displaced supercells, with Born charges found by perturbation theory with PBEsol+U, on the crystal as relaxed in that, with a U of 3.5 eV on Fe.", "The forces are those of the antiferromagnetic state that was calculated, at 0 K. Heat that the spins carry is left out, and so is their scattering of phonons. That scattering would lower the lattice's part, above all where the spins are disordered. In our test at 300 K, MnF₂, MnO and MnTe, and NiO and Fe₂O₃ with a U, came out at 0.7 to 1.4 times their measured conductivities, but Cr₂O₃ at 3.4 times.", "The strongest bonds set the cubic forces' share, which says little of a loosely held atom.", "The carriers' medians are weighted by the heat that each mode carries, and that of the free path needn't be the product of the other two. These medians follow whichever modes still carry the heat, so more scattering can raise them.", "Branches are counted from the lowest at each wavevector.", "The phonons' mesh has 245 wavevectors, and a listed mode's share of the heat is that of all its equivalent wavevectors together. The modes nearest Γ also stand for the longer waves that the mesh misses, so their shares, and those of the lowest frequencies, depend on the mesh. The four-phonon rates are sampled at random, so the lifetime and share of a mode that is scattered mostly that way can be far off.", "Tunnelling between branches is in the conductivity, and is left out of the shares of the heat and of the medians.", "An element's sites are numbered in the order in which the structure lists them.", "The heat capacity and the diffusivity too are the vibrations' alone.", "Wavevectors q are in the reciprocal axes of the conventional cell.", "The remaining notes are on the crystal's structure and ground state.", "In our tests on oxides, the gap in r²SCAN with a U missed measured ones by 0.5 eV on average, and was about as often too wide as too narrow.", "r²SCAN+U can choose the wrong magnetic order, or give one to a crystal that really has none."], "values": {"conductivity_W_per_m_K": 2.5, "conductivity_by_axis_W_per_m_K": {"a": 2.0, "b": 2.9, "c": 2.4}, "principal_conductivities_W_per_m_K": [1.9, 2.4, 3.0], "isotopically_pure_conductivity_W_per_m_K": 2.5, "conductivity_in_100_nm_grains_W_per_m_K": 2.1, "conductivity_by_axis_within_one_100_nm_grain_W_per_m_K": {"a": 1.8, "b": 2.5, "c": 2.0}, "frequency_below_which_heat_is_carried_in_100_nm_grains_cm-1": {"50%": 84, "90%": 284}, "percent_of_heat_by_the_lowest_three_branches_in_100_nm_grains": 49, "lattice_thermal_diffusivity_mm2_per_s": 0.99, "isochoric_heat_capacity_MJ_per_m3_K": 2.48, "heat_carriers": {"median_free_path_nm": 8.4, "median_speed_km_per_s": 2.8, "median_lifetime_ps": 2.9, "percent_of_heat_capacity_that_carries_half_the_heat": 1.0}, "frequency_below_which_heat_is_carried_cm-1": {"50%": 77, "90%": 242}, "percent_of_heat_by_frequency_cm-1": {"0 to 50": 28, "50 to 100": 39, "100 to 150": 10, "150 to 200": 9, "200 to 250": 4, "250 to 300": 2, "300 to 350": 2, "350 to 400": 1, "over 400": 5}, "percent_of_heat_by_branch": {"1": 23, "2": 22, "3": 10, "4": 13, "5": 2, "6": 1, "7 to 66": 29}, "modes_that_carry_the_most_heat": [{"branch": 1, "at": "q = (0, 1/7, 0)", "equivalent_wavevectors": 2, "frequency_cm-1": 26, "speed_km_per_s": 3.3, "lifetime_ps": 35, "percent_of_heat": 4.2}, {"branch": 2, "at": "q = (0, 1/7, 0)", "equivalent_wavevectors": 2, "frequency_cm-1": 32, "speed_km_per_s": 3.9, "lifetime_ps": 20, "percent_of_heat": 3.4}, {"branch": 1, "at": "q = (0, 0, 1/5)", "equivalent_wavevectors": 2, "frequency_cm-1": 28, "speed_km_per_s": 3.0, "lifetime_ps": 21, "percent_of_heat": 2.7}, {"branch": 4, "at": "q = (0, 1/7, 1/5)", "equivalent_wavevectors": 2, "frequency_cm-1": 81, "speed_km_per_s": 6.7, "lifetime_ps": 4.3, "percent_of_heat": 2.3}, {"branch": 2, "at": "q = (1/7, 0, −1/5)", "equivalent_wavevectors": 2, "frequency_cm-1": 46, "speed_km_per_s": 3.5, "lifetime_ps": 16, "percent_of_heat": 2.2}, {"branch": 4, "at": "q = (0, 1/7, −1/5)", "equivalent_wavevectors": 2, "frequency_cm-1": 84, "speed_km_per_s": 6.0, "lifetime_ps": 5.8, "percent_of_heat": 2.2}, {"branch": 3, "at": "q = (0, 0, 1/5)", "equivalent_wavevectors": 2, "frequency_cm-1": 60, "speed_km_per_s": 5.9, "lifetime_ps": 4.0, "percent_of_heat": 2.0}, {"branch": 1, "at": "q = (0, 1/7, 1/5)", "equivalent_wavevectors": 2, "frequency_cm-1": 42, "speed_km_per_s": 3.6, "lifetime_ps": 12, "percent_of_heat": 1.9}], "heat_capacity_weighted_anharmonic_linewidth_percent_of_frequency": 3.1, "cubic_forces_at_classical_thermal_displacements_percent_of_harmonic": 13, "four_phonon_percent_of_heat_carrying_phonons_scattering": 15, "tunnelling_percent_of_conductivity": 19}, "structure": {"cell": {"a": 5.554, "b": 6.318, "c": 7.366, "alpha": 82.27, "beta": 86.44, "gamma": 72.38}, "sites": [["Zn", "2i", 0.1776, 0.3455, 0.3446], ["Fe", "2i", 0.2337, 0.8444, 0.8056], ["P", "2i", 0.2795, 0.8024, 0.3898], ["P", "2i", 0.3032, 0.3177, 0.9081], ["O", "2i", 0.1158, 0.6456, 0.4275], ["O", "2i", 0.1239, 0.0431, 0.3315], ["O", "2i", 0.1387, 0.5509, 0.8333], ["O", "2i", 0.1829, 0.1367, 0.8935], ["O", "2i", 0.3958, 0.3124, 0.0997], ["O", "2i", 0.4443, 0.7232, 0.2148], ["O", "2i", 0.4481, 0.7839, 0.5509]], "relaxed_in": "r²SCAN+U (U = 2.5 eV on Fe)", "starting_structure": "a calculated one from the Materials Project"}, "ground_state": {"method": "r²SCAN+U", "program": "dft", "energy_above_hull_meV_per_atom": 6, "magnetic_order": "antiferromagnetic"}, "notes_on_the_results": {"notes": ["The direction of the lowest principal value lies 27° from a.", "The conductivity would be 16% higher without four-phonon scattering, and unchanged in the relaxation-time approximation.", "Our own correction for the longest sound waves, which phono3py's mesh samples poorly, gives 13% of the conductivity.", "The grains' walls are taken to scatter every phonon. The conductivity in grains includes 0.48 W/(m K) of tunnelling, which was calculated again with the walls' scattering added to the modes' widths. The values by axis within one grain include tunnelling.", "Tunnelling isn't calculated again for the mean values without four-phonon scattering and with one isotope of each element, but is held at 0.48 W/(m K).", "By the fitted force constants, the lowest optical mode at Γ is 58 cm⁻¹, with 45% of its kinetic energy on O (19% on O6), 33% on Fe and 15% on Zn; and the lowest mode of the waves that double the cell, at q = (1/2, 0, 0), is 54 cm⁻¹, with 41% of its kinetic energy on O (15% on O6 and 10% on O4), 30% on Fe, 18% on Zn and 11% on P. A mode can be low because its atoms are heavy, so these shares needn't show which atom is held most loosely.", "A separate calculation of its harmonic spectrum, by frozen waves, found no imaginary mode at its own wavevectors."]}, "run_times": {"this_property": ["Drawing of randomly displaced supercells: 7 s on 4 vCPUs (AMD EPYC).", "r²SCAN+U single point, 74 runs (spin-polarised): from 33 s (132 atoms, 2 k-points) to 4.4 min (220 atoms, 4 k-points) on 16 vCPUs, summing to 2.2 h.", "PBEsol+U single point, 3 runs (44 atoms, spin-polarised): from 13 s (24 k-points) to 30 s (80 k-points) on 16 vCPUs (AMD EPYC), summing to 63 s.", "PBEsol+U search for the lowest filling of the orbitals (44 atoms, 8 k-points, spin-polarised, light settings): 89 s on 4 vCPUs (AMD EPYC).", "PBEsol+U relaxation (44 atoms, 24 k-points, spin-polarised, 9 steps): 35 s on 16 vCPUs (AMD EPYC).", "PBEsol+U single point with band energies, 2 runs (44 atoms, 80 k-points, spin-polarised): 40 s (bands at 22 k-points) and 68 s (bands at 93 k-points) on 16 vCPUs (AMD EPYC).", "PBEsol+U DFPT permittivity and Born charges with their ground state (44 atoms, 24 k-points, 32-point k-mesh for the field's response in a reduced basis, spin-polarised): 11 min on 16 vCPUs (AMD EPYC).", "phono3py and FourPhonon, phonon Boltzmann transport with three-phonon scattering and randomly sampled four-phonon processes, after a fit of force constants to given forces (22 atoms, 245 three-phonon q-points): 20 min on 16 vCPUs (AMD EPYC).", "Together these used 45 vCPU-hours."]}}